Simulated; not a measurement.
{"formula": "CsKEu2Sb2", "space_group": "P4mm", "property": "magnetocrystalline anisotropy and orbital moments", "method": {"name": "r²SCAN with spin–orbit coupling, by second variation with a local stand-in for r²SCAN's exchange–correlation kernel in the spins' response", "program": "dft", "known_error": "On insulators of Gd and Eu in our tests, the results that passed our checks missed the measured anisotropy by up to 0.4 meV for each such atom."}, "notes": ["These values belong to the calculated collinear order, which may well not be the real one, and another order would have others.", "The finest k-mesh has 512 points, with 146 empty bands and a smearing of 0.05 eV.", "An element's sites are numbered as they come in the structure.", "The remaining notes are on the crystal's structure and ground state.", "r²SCAN can make the volume of a compound of divalent Eu 5% too small.", "r²SCAN puts europium's filled 4f states too high, so the real gap may be much wider than r²SCAN's.", "With spin–orbit coupling a gap in r²SCAN+rVV10 is usually too narrow, so it needn't be nearer the real one than the gap without.", "r²SCAN+rVV10 can choose the wrong magnetic order, or give one to a crystal that really has none."], "caution": "Some of these results are doubtful; see the notes after them.", "values": {"anisotropy_constant_MJ_per_m3": null}, "structure": {"cell": {"a": 5.492, "c": 8.601}, "sites": [["Cs", "1a", 0, 0, 0], ["K", "1b", 0.5, 0.5, 0.2618], ["Eu", "2c", 0.5, 0, 0.6328], ["Sb", "1a", 0, 0, 0.4321], ["Sb", "1b", 0.5, 0.5, 0.8379]], "relaxed_in": "r²SCAN+rVV10", "starting_structure": "a calculated one from the Open Quantum Materials Database"}, "ground_state": {"method": "r²SCAN+rVV10", "program": "dft", "energy_above_hull_meV_per_atom": 45, "magnetic_order": "ferromagnetic", "kind_of_order_is_decided_in_this_method": false}, "notes_on_the_results": {"notes": ["None of the figures below is given as a value, since in r²SCAN Eu's f shell has an orbital moment of 0.10 μB against its spin, so it isn't just half filled, and semilocal functionals misjudge f levels that lie so near the Fermi level.", "Spin–orbit coupling is added to the collinear state by second variation. In r²SCAN the spin moments within atomic spheres are Eu 6.92, Sb1 −0.07, Sb2 −0.07 μB. The net spin moment gives μ₀M = 0.63 T. Without spin–orbit coupling, and on a rough k-mesh, the gap is about 0.1 eV.", "The easy axis comes out as c. Spins at right angles to it, along a, cost 0.246 meV per magnetic atom more, so K = 0.304 MJ/m³, to within about 0.056 from the k-points and their smearing.", "Orbital moments within atomic spheres, in second variation, with the spins along c and then along a, and positive where parallel to the atom's spin: Eu −0.104 and −0.091 μB.", "Nor is the anisotropy settled, since in the self-consistent runs with spin–orbit coupling it has next to no gap.", "The remaining notes are on the crystal's structure and ground state.", "The magnetic order is undecided, since the lowest states are too close to rank with confidence.", "The gap depends on the order: in r²SCAN+rVV10 and on the same k-points, another state, with opposed spins and no net moment, has a gap that is 0.11 eV wider."]}, "run_times": {"this_property": ["r²SCAN single point with force-theorem magnetic anisotropy, 2 runs (6 atoms, 64 k-points, spin-polarised): 2.8 min and 10 min (512-point k-mesh for the non-self-consistent bands) on 4 vCPUs (Intel Xeon).", "pymatgen, Ewald sums of magnetic dipoles: 1 s on 4 vCPUs (Intel Xeon).", "r²SCAN+SOC single point (6 atoms, 64 k-points): 4.0 min on 4 vCPUs (Intel Xeon).", "Together these used 68 vCPU-minutes."]}}